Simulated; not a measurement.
{"formula": "Pd(IO3)2", "space_group": "Pbca", "property": "the gap and the moments in a hybrid functional", "method": {"name": "a hybrid functional, starting from the crystal as relaxed in r²SCAN+rVV10", "program": "dft", "settings": {"hybrid": "B3LYP"}, "run_in": "B3LYP", "as_run": ["The DFT code calculated the crystal as relaxed in r²SCAN+rVV10, with no atom moved, in B3LYP, which has 20% exact exchange at every range, with parameters fitted to molecules."], "in_general": "Bands and any moments are made self-consistent in the hybrid from the ground state's magnetic order, with atoms held and without spin–orbit coupling. The less a crystal screens, the more exact exchange it needs. In our tests against 125 nonmagnetic solids' measured gaps, HSE06 was mostly nearer where PBE0 gave under 5 eV, which averaged 0.5 too wide. PBE0 was nearer above. Beyond 6.5 eV both fell short. The DFT code gives the levels and the moments, and our own scripts find the band edges among them."}, "notes": ["The DFT code calculated the crystal as relaxed in r²SCAN+rVV10, with no atom moved, in B3LYP, which has 20% exact exchange at every range, with parameters fitted to molecules."], "structure": {"cell": {"a": 5.858, "b": 5.947, "c": 14.876}, "sites": [["Pd", "4a", 0, 0, 0], ["I", "8c", 0.0355, 0.076, 0.3482], ["O", "8c", 0.1178, 0.6764, 0.6054], ["O", "8c", 0.1849, -0.0138, 0.4495], ["O", "8c", 0.2429, 0.7216, 0.2853]], "relaxed_in": "r²SCAN+rVV10", "starting_structure": "a measured one from the Crystallography Open Database"}, "values": {"band_gap_by_B3LYP_in_eV": 3.14}, "notes_on_the_results": {"notes": ["Band gap (B3LYP): 3.14 eV, indirect, from the zone-boundary point k = (0.5, 0.5, 0.5) to a point near k = (0, 0.25, 0). The least direct gap is 3.31 eV, at a point near k = (0, 0.19, 0). r²SCAN+rVV10's own gap is 1.37 eV, and its least direct gap is 1.53 eV. Here k is in the reciprocal axes of the conventional cell."]}, "run_times": {"this_calculation": ["B3LYP single point with band energies (36 atoms, 36 k-points, bands at 7 k-points): 93 s on 32 vCPUs (AMD EPYC)."]}}